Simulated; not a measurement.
{"property": "core-level binding energies and their shifts (XPS)", "surface": "Mo(110), with half a layer of O in threefold hollows (2×1)", "species": "HNMe2 (dimethylamine), adsorbed whole. Its N is bonded to 1 Mo of the surface. It donates 1 hydrogen bond.", "structure_from": "r²SCAN+rVV10 in our DFT code relaxed it, after a search with a learned potential. It's the lowest structure found in which the adsorbate stays whole, and its reactions, which may lead lower, weren't searched for. In that functional it lies at -1.42 eV from the clean slab and the free adsorbate.", "series": ["Core levels after adsorption of ammonia and the methylamines on Mo(110), with half a layer of O in threefold hollows (2×1), changing the number of methyl groups", "Core levels after adsorption of HNMe2 on metals with adsorbed O, changing the metal, with its usual cover of O", "Core levels after adsorption of HNMe2 on the metals, nitrides and oxides that meet in selective deposition, changing the surface"], "slab": "The slab was cut from the bulk crystal, with 4 atomic layers. The lowest 2 are held at the bulk's places. Here its cell has 64 Mo, 8 O, 2 C, N and 7 H in all, on 1.12 nm², which makes 0.89 of the added species per nm². The pattern of O is borrowed from W(110).", "definition": "A binding energy is the energy that takes one electron out of that atom's core shell, with the other electrons relaxed and the nuclei held, as in the main line of an X-ray photoelectron spectrum (XPS). It counts from the Fermi level. For a shift from a gas, the clean face's work function is added. A shift is this line less the other, so that a positive one is a higher binding energy. Its initial-state part is the change in the depth of the shell's Kohn–Sham level without a hole, and its final-state part is the rest, which is negative where the hole is better screened. Satellites, multiplets and vibrations are left out.", "method": "Plane-wave PAW DFT in VASP 6.6.1, in r²SCAN, RPBE and PBEsol, all on that one structure, with a cutoff of 450 eV, real-space projectors, Gaussian smearing of 0.15 eV, a Γ-centred 3×3 mesh, and the Coulomb kernel cut off across the vacuum. The PAW files are Mo_sv, O, C, N_GW and H. Each energy is the difference of two self-consistent total energies, with and without the hole (ΔSCF). The hole is spherical and has no spin, and the rest of the core is frozen. The runs have no spin. The electron goes to the Fermi level. Our own classical correction, for a charge and its mirror image with the calculated dipole, takes out the repulsion of the hole's periodic images. Charges are Bader's, from critic2, and count the hole's own. They're only a rough guide to a shift, since a hole makes its atom's basin swell, and the border between two atoms of one element moves easily. So a species' gain of Bader electrons overstates what the hole draws from the slab, most of all where its atom is bonded to the surface. A bond here is a distance within about 0.4 Å of the sum of two covalent radii.", "scale": "The calculation gives only differences, so each functional is made to match one measured line of each element, which no shift depends on: N 1s at 405.52 eV in NH3 gas (as given by Jana and Herbert, 2023); C 1s at 290.84 eV in CH4 gas (as given by Wang and Chong, 2025); Mo 3d5/2 at 227.9 eV from the Fermi level in molybdenum (as given by the X-Ray Data Booklet).", "known_errors": "Our lab check was on faces of metals, clean and with atoms or small molecules. r²SCAN missed 19 measured shifts of the substrate's own top atoms by 0.07 eV on average, or 20% of their mean size (RPBE by 0.06 eV and PBEsol by 0.06 eV), and by 0.1 at most, and had the right sign in 15 of the 15 of 0.2 eV or more. It missed 34 binding energies by 0.20 eV on average, or 0.05% (RPBE by 0.26 eV and PBEsol by 0.27 eV), and by 0.7 at most. In a change of those from one species or surface to another it missed by 0.29 eV, or 23% of the changes' mean size. That met our own marks. It had no case like this one, with such a species on this sort of substrate, so these values' errors may be larger. On the molecules by which we chose the PAW files, r²SCAN's shifts differed on average from those of all-electron PySCF, whose whole core relaxes, by 0.04 eV for N (1%; 8 molecules; 0.02 eV in the final-state part alone), 0.05 eV for C (1%; 10 molecules; 0.03 eV in the final-state part alone) and 0.17 eV for Mo (3%; 4 molecules; 0.04 eV in the final-state part alone). In tests on Al, Cu or Ru, a line moved by 0.02 eV on average and 0.07 at most with the holes twice as far apart, at the same coverage (6 holes, in PBEsol); by 0.01 eV on average and 0.02 at most with a finer k-mesh (6 holes, in PBEsol); by 0.04 eV on average and 0.14 at most with a cutoff of 600 eV and exact projectors (6 holes, in r²SCAN). At the top of a tall species the holes' distance moved one by 0.11 eV. No thicker slab of a metal was tested. No shift of a surface species from a free molecule was checked against measurements, and such a one also has the error of the face's vacuum level. The lines are for this coverage, and include the field of the species in the other cells. In three PBEsol tests outside metals, a quarter of the coverage moved a line by 0.14 to 0.37 eV, or 14 to 27% of the species' change to the vacuum level. A line also depends on its structure: bonds 0.02 Å shorter moved one molecule's Hf 4f by 0.22 eV.", "substrate": {"about": "Its own lines are of a hole in a supercell of 64 atoms of the bulk crystal, at the slab's calculated lattice. The scales' crystals have lattices of their own, so even a pure metal's line can differ a little from the one that sets its scale.", "binding_energy_eV": {"Mo 3d5/2": {"r²SCAN": 227.9, "RPBE": 227.9, "PBEsol": 227.9}}, "clean_face's_work_function_eV": {"r²SCAN": 5.09, "RPBE": 4.9, "PBEsol": 5.16}, "work_function_with_the_species_in_r²SCAN_eV": 4.16}, "lines": [{"line": "N 1s", "atom": "N1", "which_is": "N in HNMe2, bonded to H and 2 C, and to Mo of the surface", "atoms_like_it_with_itself": 1, "bond_lengths_ang": {"H": [1.02], "C": [1.48, 1.48], "surface Mo": [2.38]}, "hydrogen_bonds": ["donated to O, 2.23 Å from the H"], "height_over_the_clean_face's_outermost_heavy_atom_ang": 1.3, "binding_energy_eV": {"r²SCAN": 399.94, "RPBE": 399.98, "PBEsol": 400.0}, "shifts": [{"from": "free HNMe2's N bonded to H and 2 C", "eV": {"r²SCAN": 0.17, "RPBE": 0.04, "PBEsol": 0.19}, "initial-state_part_in_r²SCAN_eV": 3.02, "final-state_part_in_r²SCAN_eV": -2.85}], "in_r²SCAN": {"bader_charge_without_and_with_the_hole_e": [-1.17, -1.21], "species'_gain_of_bader_electrons_with_the_hole": 0.33, "correction_for_the_hole's_images_already_included_eV": -0.06}}, {"line": "C 1s", "atom": "C2", "which_is": "C in HNMe2, bonded to 3 H and N", "atoms_like_it_with_itself": 2, "bond_lengths_ang": {"H": [1.09, 1.09, 1.09], "N": [1.48]}, "height_over_the_clean_face's_outermost_heavy_atom_ang": 2.1, "binding_energy_eV": {"r²SCAN": 285.74, "RPBE": 285.75, "PBEsol": 285.65}, "shifts": [{"from": "free HNMe2's C bonded to 3 H and N", "eV": {"r²SCAN": -0.57, "RPBE": -0.7, "PBEsol": -0.6}, "initial-state_part_in_r²SCAN_eV": 1.65, "final-state_part_in_r²SCAN_eV": -2.22}], "in_r²SCAN": {"bader_charge_without_and_with_the_hole_e": [0.28, -0.81], "species'_gain_of_bader_electrons_with_the_hole": 0.3, "correction_for_the_hole's_images_already_included_eV": -0.11}}, {"line": "Mo 3d5/2", "atom": "Mo3", "which_is": "surface Mo bonded to O and 10 Mo, and to N of the species", "atoms_like_it_with_itself": 1, "bond_lengths_ang": {"O": [2.08], "Mo": "2.61 to 3.29", "species N": [2.38]}, "height_over_the_clean_face's_outermost_heavy_atom_ang": -1.0, "binding_energy_eV": {"r²SCAN": 228.17, "RPBE": 228.12, "PBEsol": 228.12}, "shifts": [{"from": "the substrate's own line", "eV": {"r²SCAN": 0.27, "RPBE": 0.22, "PBEsol": 0.23}, "initial-state_part_in_r²SCAN_eV": 0.44, "final-state_part_in_r²SCAN_eV": -0.17}], "in_r²SCAN": {"bader_charge_without_and_with_the_hole_e": [0.56, 0.12], "correction_for_the_hole's_images_already_included_eV": 0.0}}], "agreement_of_the_functionals": {"shifts_whose_sign_they_agree_on": 2, "shifts_whose_sign_they_disagree_on": 0, "other_shifts_within_0.1_eV_of_zero_in_one_or_more": 1, "their_mean_span": "0.11 eV, or 33% of the shifts' mean size"}, "clean_face's_top_atoms'_binding_energies_in_r²SCAN_eV": ["Mo bonded to 2 O and 10 Mo, 1.1 Å deep: 228.29", "Mo bonded to O and 10 Mo, 1.2 Å deep: 228.05", "Mo bonded to 14 Mo, 3.4 Å deep: 228.01"], "structure": {"about": "In Å, with z along the outward normal. The atoms with lines are numbered, and the rest of the species and the slab's nearest atoms follow.", "cell_ang": [[10.891, 0.0, 0.0], [-3.63, 10.268, 0.0], [0.0, 0.0, 21.0]], "atoms": ["N1 0.00 0.00 0.00", "C2 0.89 -0.88 0.80", "Mo3 0.72 0.09 -2.26", "C -0.12 1.32 0.66", "H -0.87 1.92 0.14", "H -0.42 1.20 1.70", "H 0.84 1.83 0.61", "H -0.92 -0.44 0.02", "H 0.85 -1.89 0.41", "H 0.56 -0.88 1.85", "H 1.91 -0.51 0.73", "O 2.25 1.03 -1.22", "O -2.36 -1.58 -1.26", "O 3.09 -1.58 -1.27", "O 1.27 3.56 -1.28", "Mo -1.88 0.04 -2.44", "Mo 1.64 -2.39 -2.47", "Mo -0.16 2.74 -2.48", "Mo -0.06 -1.18 -4.65", "Mo 1.77 1.38 -4.59", "Mo 3.59 0.05 -2.40", "O -3.26 0.98 -1.28", "Mo -0.96 -2.53 -2.41", "Mo -0.95 1.37 -4.64", "Mo 2.69 2.61 -2.40", "Mo -2.76 2.62 -2.40", "Mo 2.66 -1.18 -4.59"]}, "run_times": ["the ground state of a slab in VASP, in PBEsol and then RPBE and then r²SCAN (82 atoms): 4,743 s on 16 vCPUs (AMD EPYC).", "a core hole of a slab in VASP, in PBEsol and then RPBE and then r²SCAN, 3 runs (82 atoms): 3,066 to 5,313 s each on 16 vCPUs (AMD EPYC)."]}